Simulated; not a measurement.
{"reaction": "Ru(acac)3 → Ru(acac)2 + acac", "what": "Loss of acac from tris(acetylacetonato)ruthenium as a radical, in the gas", "ligands": {"acac": "acetylacetonato"}, "about": "Each species is calculated as one uncharged molecule in vacuum, in its lowest form found, whatever its form in a real solid, liquid or vapour. Molecules are chosen to fill series, and some have never been made.", "series": ["Loss of acac from M(acac)3 as a radical, in the gas", "Loss of X from RuX3 as a radical, in the gas"], "method": {"program": "The DFT code, in Gaussian basis sets, with all electrons and scalar relativity (X2C).", "structures": "Shapes, conformers and spins were searched with the learned potential OrbMol-v2. The lowest few of each spin were then relaxed in PBE0-D3(BJ), which also gave the harmonic vibrations. That used x2c-TZVPPall on C and H, and the energies' basis on other atoms.", "energies": "Single points on those structures, each with a search for lower electronic states, in x2c-TZVPPall (quadruple zeta from K on) with added diffuse functions, and with no counterpoise correction. Open shells are unrestricted, and so is a singlet where that lowers it. Each species has the spin that is lowest in ωB97M-V, which is the main method. ωB97M(2) is a double hybrid. Its second-order term can fail badly for a partly filled d shell, above all in the first row.", "thermal_terms": "An ideal gas at 1 bar, of rigid rotors with PBE0-D3(BJ)'s unscaled harmonic vibrations. The entropy of modes under about 100 cm⁻¹ is damped by Grimme's formula. Only one conformer counts, so entropies and free energies of floppy molecules are rough. All the methods share these terms, and the spin–orbit shift.", "charges_and_bond_orders": "Intrinsic charges and spin populations come from the DFT code's own form of intrinsic atomic orbitals, and bond orders are Wiberg–Mayer indices in similar orbitals.", "spin_orbit_coupling": "Its shift is that of self-consistent two-component PBE0, in a triple-zeta basis with spin–orbit core potentials on heavy atoms. A light degenerate radical has its first-order lowering instead, and a free F, Cl or Br atom has its hydride's shift plus that lowering (an atom's from the DFT code's built-in PBE atom)."}, "check_against_measurements": "This reaction counts as unchecked, as the check had too few cases like it. On 30 measured transition metals' bond enthalpies (nearly all to F, Cl or methyl, and none of them to Zr or Hf), ωB97M-V is off by a mean of 18 kJ/mol (4.8%), and passes the marks that were set beforehand.", "check_of_the_search": "Of 139 random reactions that were searched again, with 2.5 times the effort and other random starts, 0 of 263 species and 2 of 32 saddles came out over 4 kJ/mol lower. The largest fall in a barrier was 41 kJ/mol (13%). The reaction enthalpies moved by a mean of 0.1 kJ/mol (0.04%). That leaves out 1 whose repeat hadn't ended.", "products_less_reactants": {"enthalpy_at_298_K_kJ_per_mol": {"ωB97M-V": 312.2, "PBE0-D3(BJ)": 303.6, "r²SCAN-D4": 325.0, "ωB97M(2)": 340.5}, "agreement": "The 4 values agree on its sign. They span 37 kJ/mol, or 12% of ωB97M-V's.", "its_parts_kJ_per_mol": {"ωB97M-V electronic energy": 324.4, "spin–orbit shift": 0.2, "PBE0-D3(BJ) zero-point energy": -14.9, "heating to 298 K": 2.6}, "PBE0-D3(BJ)_entropy_at_298_K_J_per_mol_K": 223, "ωB97M-V_Gibbs_energy_at_1_bar_kJ_per_mol": {"298 K": 246, "500 K": 198, "700 K": 151}, "D3(BJ)_dispersion's_part_of_PBE0's_value_kJ_per_mol": 22.1}, "the_broken_bond_in_PBE0-D3(BJ)": {"ligand": "acac", "binds": "by 2 of its 2 possible donor atoms", "distances_Å": {"Ru–O": [1.992, 2.015]}, "sum_of_those_bonds'_orders": 0.89, "ligand's_intrinsic_charge_e": -0.42, "ligand's_Bader_charge_e": -0.57, "electronic_energy_to_part_the_unrelaxed_fragments_kJ_per_mol": 491, "their_relaxation_afterwards_kJ_per_mol": {"the rest": -115, "the ligand": -60}}, "ceilings_on_the_rate": {"method": "A rough ceiling, as no path was searched: the equilibrium constant, times the rate at which the two products would rejoin if every collision of hard spheres 5 Å across did so, and at most kT/h. A barrier to rejoining, a change of spin or the need to line up makes the real rate lower, perhaps by powers of ten. It's the forward rate alone, in the high-pressure limit, so a small molecule at a reactor's pressure can be far slower, and a surface far faster. The rates aren't checked against measurements, and an error of 10 kJ/mol changes one 8-fold at 300 °C. The methods share their entropies, whose error can be tenfold too, and isn't in the spread.", "200 °C": {"log10_of_the_rate_per_s": {"ωB97M-V": -12.9, "PBE0-D3(BJ)": -12.0, "r²SCAN-D4": -14.3, "ωB97M(2)": -16.1}, "spread_across_methods_in_powers_of_ten": 4.1, "in_ωB97M-V": {"set_by": "the products' parting", "ΔH_kJ_per_mol": 311, "log10_of_the_prefactor_of_exp(−ΔH/RT)_per_s": 21.4}}, "300 °C": {"log10_of_the_rate_per_s": {"ωB97M-V": -6.9, "PBE0-D3(BJ)": -6.1, "r²SCAN-D4": -8.1, "ωB97M(2)": -9.5}, "spread_across_methods_in_powers_of_ten": 3.4, "in_ωB97M-V": {"set_by": "the products' parting", "ΔH_kJ_per_mol": 310, "log10_of_the_prefactor_of_exp(−ΔH/RT)_per_s": 21.4}}, "400 °C": {"log10_of_the_rate_per_s": {"ωB97M-V": -2.7, "PBE0-D3(BJ)": -2.0, "r²SCAN-D4": -3.6, "ωB97M(2)": -4.8}, "spread_across_methods_in_powers_of_ten": 2.9, "in_ωB97M-V": {"set_by": "the products' parting", "ΔH_kJ_per_mol": 309, "log10_of_the_prefactor_of_exp(−ΔH/RT)_per_s": 21.3}}}, "species": [{"species": "Ru(acac)3", "name": "tris(acetylacetonato)ruthenium", "formula": "C15H21O6Ru", "spin": "doublet", "⟨S²⟩_in_ωB97M-V": 0.754, "spins_tried": ["doublet", "quartet", "sextet"], "starts_relaxed": {"by the learned potential": 46, "by DFT, until clearly higher": 5}, "in_PBE0-D3(BJ)": {"bonds_to_the_centre": [{"ligand": "acac", "count": 2, "binds": "by 2 of its 2 possible donor atoms", "distances_Å": {"Ru–O": [1.992, 2.015]}, "sum_of_those_bonds'_orders": 0.89, "ligand's_intrinsic_charge_e": -0.42}, {"ligand": "acac", "count": 1, "binds": "by 2 of its 2 possible donor atoms", "distances_Å": {"Ru–O": [1.997, 1.998]}, "sum_of_those_bonds'_orders": 0.91, "ligand's_intrinsic_charge_e": -0.43}], "angles_degrees": {"O–Ru–O": [88, 89, 90, 91, 92, 94, 177, 178]}, "centre's_charge_e": {"intrinsic": 1.28, "Bader": 1.72}, "centre's_intrinsic_spin_population": 0.88, "dipole_moment_D": 0.67, "highest_filled_level_eV": -5.44, "orbital_gap_eV": 3.17, "zero_point_energy_kJ_per_mol": 894.8, "entropy_at_298_K_J_per_mol_K": 703, "strongest_harmonic_infrared_bands_[cm⁻¹,km/mol]": [[1308, 147], [1449, 367], [1473, 187], [1572, 1005], [1629, 1172]], "atoms_Å": "Ru 0.000 0.000 0.000; C 0.196 -4.225 -0.427; C 0.521 -2.854 0.081; O -0.286 -1.948 -0.304; C 1.616 -2.674 0.919; C 1.974 -1.474 1.554; C 3.116 -1.472 2.525; O 1.399 -0.363 1.404; H 0.167 -4.205 -1.518; H -0.802 -4.505 -0.085; H 0.914 -4.971 -0.095; H 2.200 -3.550 1.160; H 3.893 -0.799 2.158; H 2.772 -1.077 3.483; H 3.537 -2.464 2.672; C -3.201 0.790 2.716; C -2.027 1.035 1.817; O -1.442 -0.003 1.407; C -1.656 2.356 1.520; C -0.537 2.740 0.790; C -0.203 4.194 0.658; O 0.287 1.960 0.212; H -3.610 1.711 3.125; H -3.978 0.271 2.150; H -2.900 0.129 3.530; H -2.252 3.143 1.958; H -0.140 4.453 -0.400; H -0.935 4.833 1.147; H 0.783 4.376 1.092; C -2.418 0.765 -3.418; C -1.200 0.501 -2.585; O -1.428 0.377 -1.344; C 0.048 0.413 -3.209; C 1.277 0.167 -2.591; C 2.520 0.118 -3.427; O 1.469 -0.027 -1.353; H -2.181 0.887 -4.472; H -2.916 1.665 -3.051; H -3.119 -0.063 -3.297; H 0.064 0.550 -4.280; H 2.314 0.263 -4.486; H 3.212 0.890 -3.084; H 3.014 -0.845 -3.281"}}, {"species": "Ru(acac)2", "name": "bis(acetylacetonato)ruthenium", "formula": "C10H14O4Ru", "spin": "triplet", "⟨S²⟩_in_ωB97M-V": 2.008, "spins_tried": ["singlet", "triplet", "quintet"], "electronic_energies_of_other_low_spins_over_this_one_kJ_per_mol": {"singlet": {"ωB97M-V": 56.6, "PBE0-D3(BJ)": 67.1, "r²SCAN-D4": 74.4, "ωB97M(2)": 48.7}}, "starts_relaxed": {"by the learned potential": 102, "by DFT, until clearly higher": 4}, "in_PBE0-D3(BJ)": {"bonds_to_the_centre": [{"ligand": "acac", "count": 2, "binds": "by 2 of its 2 possible donor atoms", "distances_Å": {"Ru–O": [1.992, 1.992]}, "sum_of_those_bonds'_orders": 0.92, "ligand's_intrinsic_charge_e": -0.49}], "angles_degrees": {"O–Ru–O": [89, 91, 180]}, "centre's_charge_e": {"intrinsic": 0.98, "Bader": 1.27}, "centre's_intrinsic_spin_population": 1.94, "dipole_moment_D": 0.01, "highest_filled_level_eV": -5.18, "orbital_gap_eV": 3.28, "zero_point_energy_kJ_per_mol": 594.2, "entropy_at_298_K_J_per_mol_K": 553, "strongest_harmonic_infrared_bands_[cm⁻¹,km/mol]": [[1446, 288], [1471, 169], [1496, 73], [1577, 722], [1607, 642]], "atoms_Å": "Ru 0.000 0.000 0.000; C -0.961 3.158 2.713; C -1.151 1.930 1.877; O -0.126 1.574 1.214; C -2.385 1.279 1.874; C -2.693 0.131 1.141; C -4.065 -0.463 1.233; O -1.896 -0.489 0.370; H -0.677 3.992 2.068; H -0.135 2.996 3.409; H -1.857 3.422 3.271; H -3.167 1.697 2.491; H -4.512 -0.489 0.237; H -3.987 -1.496 1.577; H -4.713 0.094 1.905; C 4.065 0.464 -1.235; C 2.693 -0.130 -1.142; O 1.896 0.489 -0.370; C 2.385 -1.278 -1.876; C 1.150 -1.929 -1.879; C 0.959 -3.154 -2.719; O 0.126 -1.574 -1.215; H 4.510 0.496 -0.239; H 4.714 -0.097 -1.904; H 3.987 1.495 -1.585; H 3.167 -1.696 -2.492; H 0.146 -2.981 -3.427; H 1.860 -3.427 -3.264; H 0.655 -3.985 -2.080"}}, {"species": "acac", "name": "the neutral radical of the acetylacetonato ligand", "formula": "C5H7O2", "smiles": "CC(=O)C=C(C)[O]", "spin": "doublet", "⟨S²⟩_in_ωB97M-V": 0.77}], "run_times": ["search over shapes, conformers and spins, with the learned potential OrbMol-v2, 3 runs (14 to 43 atoms): 49 to 399 s each on 4 vCPUs (AMD EPYC, Intel Xeon).", "PBE0-D3(BJ) relaxations and vibrations, in the DFT code (43 atoms): 1,766 s on 32 vCPUs (AMD EPYC).", "single points in four functionals, with PBE0's charges and bond orders, in the DFT code (43 atoms): 400 s on 32 vCPUs (AMD EPYC).", "PBE0-D3(BJ) relaxations and vibrations, in the DFT code (29 atoms): 1,417 s on 16 vCPUs (AMD EPYC).", "single points in four functionals, with PBE0's charges and bond orders, in the DFT code, 2 runs (29 atoms): 594 to 972 s each on 16 vCPUs (AMD EPYC).", "PBE0-D3(BJ) relaxations and vibrations, in the DFT code (14 atoms): 62 s on 4 vCPUs (AMD EPYC).", "single points in four functionals, with PBE0's charges and bond orders, in the DFT code (14 atoms): 60 s on 4 vCPUs (AMD EPYC).", "PBE0 single points without and with spin–orbit coupling, in the DFT code, 2 runs (29 to 43 atoms): 188 to 259 s each on 16 vCPUs (AMD EPYC).", "PBE0 single points without and with spin–orbit coupling, in the DFT code (14 atoms): 97 s on 4 vCPUs (AMD EPYC).", "PBE0-D3(BJ) single points of the two unrelaxed fragments, in the DFT code (29 atoms): 29 s on 16 vCPUs (AMD EPYC)."]}